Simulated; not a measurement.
{"formula": "Ca5As3", "space_group": "P6_3/mcm", "property": "electric field gradients and quadrupole couplings", "method": {"name": "r²SCAN+rVV10", "program": "dft", "known_error": "In our tests on 74 crystals, none a known magnet or with a U, 83 quadrupole couplings lay typically 10% from the measured ones, but small ones can be far off, and in four salts with nearly degenerate d orbitals Fe's Mössbauer splittings were mostly 1.6 to 3 times too large."}, "notes": ["The gradients are for atoms at rest. Vzz is the tensor's principal value of largest size. A coupling is the size of eQVzz/h, for the isotope's tabulated quadrupole moment Q (Stone, IAEA, INDC(NDS)-0833, 2021). A site's number counts its element's sites in the structure's order.", "The gradients are those of the magnetic state, whose order, uneven filling of the orbitals or slight distortion can give a site a gradient or an asymmetry that the structure's symmetry forbids. Where it makes a site's atoms differ, the largest is given. An NQR line leaves out the hyperfine field of that order, which would split it.", "The remaining notes are on the crystal's structure and ground state.", "r²SCAN+rVV10 can give a metal moments that are too large, or that the real one lacks, and can choose the wrong order."], "caution": "Some of these results are doubtful; see the notes after them.", "structure": {"cell": {"a": 8.458, "c": 6.722}, "sites": [["Ca", "4d", "1/3", "2/3", 0], ["Ca", "6g", 0.2538, 0, 0.25], ["As", "6g", 0.6106, 0, 0.25]], "relaxed_in": "r²SCAN+rVV10", "starting_structure": "a calculated one from the Materials Project"}, "values": {"sites": {"Ca1": {"Vzz_1e21_V_per_m2": 0.48, "asymmetry": 0.0, "isotope": "43Ca", "quadrupole_coupling_size_MHz": 0.471, "highest_NQR_line_MHz": 0.101}, "Ca2": {"Vzz_1e21_V_per_m2": -3.18, "asymmetry": 0.74, "isotope": "43Ca", "quadrupole_coupling_size_MHz": 3.14, "highest_NQR_line_MHz": 0.633}, "As": {"Vzz_1e21_V_per_m2": 3.96, "asymmetry": 0.91, "Vzz_axis": "along c", "isotope": "75As", "quadrupole_coupling_size_MHz": 29.8, "highest_NQR_line_MHz": 16.8}}}, "ground_state": {"method": "r²SCAN+rVV10", "program": "dft", "energy_above_hull_meV_per_atom": 0, "magnetic_order": "ferromagnetic", "kind_of_order_is_decided_in_this_method": false}, "notes_on_the_results": {"notes": ["By Löwdin's projections, As's p orbital along the axis of Vzz holds 1.40 electrons, and the two across it 1.43 each on average. These counts move charge from anions to cations, so they compare only between sites with like neighbours, and to about 0.03 electron. In our tests an imbalance of under 0.2 electron followed the gradient poorly.", "At Ca1 and Ca2, a coarser mesh of k-points may change the gradient by up to a quarter, or by 0.04 × 10²¹ V/m² where it is small.", "Where the asymmetry is near 1, Vzz's sign and axis say little.", "The remaining notes are on the crystal's structure and ground state.", "The magnetic order is undecided, since a rougher run with opposed spins, which are slight within the atomic spheres, ended near or below parallel spins and wasn't followed up."]}, "run_times": {"this_property": ["r²SCAN+rVV10 single point with electric field gradients, 2 runs (16 atoms, spin-polarised): 39 s (288 k-points) and 57 s (640 k-points) on 16 vCPUs (AMD EPYC).", "r²SCAN+rVV10 single point (16 atoms, 288 k-points, spin-polarised): 41 s on 16 vCPUs (AMD EPYC).", "Together these used 37 vCPU-minutes."]}}